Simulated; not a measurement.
{"formula": "Pd3Au3InAl2", "space_group": "P-62m", "property": "electric field gradients and quadrupole couplings", "method": {"name": "r²SCAN", "program": "our DFT code", "known_error": "These runs use's own PAW data, which differ from the ground state's."}, "notes": ["The gradients are for atoms at rest. Vzz is the tensor's principal value of largest size. A coupling is the size of eQVzz/h, for the isotope's tabulated quadrupole moment Q (Stone, IAEA, INDC(NDS)-0833, 2021).", "Spin–orbit coupling is left out, which can move the gradients at and beside Au and In. In our tests it moved some heavy elements' by next to nothing, and Bi's in Bi₂Se₃ by over half."], "caution": "Some of these results are doubtful; see the notes after them.", "structure": {"cell": {"a": 7.368, "c": 3.133}, "sites": [["Pd", "3f", 0.3748, 0, 0], ["Au", "3g", 0.6896, 0, 0.5], ["In", "1a", 0, 0, 0], ["Al", "2d", "1/3", "2/3", 0.5]], "relaxed_in": "r²SCAN", "starting_structure": "a calculated one from the Alexandria database"}, "values": {"sites": {"Pd": {"Vzz_1e21_V_per_m2": 4.93, "asymmetry": 0.6, "isotope": "105Pd", "quadrupole_coupling_size_MHz": 78.7, "highest_NQR_line_MHz": 22.2}, "Au": {"Vzz_1e21_V_per_m2": 1.27, "asymmetry": 0.86, "Vzz_axis": "at right angles to c", "isotope": "197Au", "quadrupole_coupling_size_MHz": 16.8, "highest_NQR_line_MHz": 9.37}, "In": {"Vzz_1e21_V_per_m2": 10.9, "asymmetry": 0.0, "isotope": "115In", "quadrupole_coupling_size_MHz": 204, "highest_NQR_line_MHz": 34.0}, "Al": {"Vzz_1e21_V_per_m2": 2.53, "asymmetry": 0.0, "isotope": "27Al", "quadrupole_coupling_size_MHz": 8.96, "highest_NQR_line_MHz": 2.69}}}, "ground_state": {"method": "r²SCAN", "program": "our DFT code", "energy_above_hull_meV_per_atom": 81, "magnetic_order": "none"}, "notes_on_the_results": {"notes": ["At Au, a coarser mesh of k-points changes the gradient by 5%.", "By Löwdin's projections in our DFT code, Au's d orbitals hold 9.65 electrons, and dxy + dx²−y² − (dxz + dyz)/2 − dz² is +0.03, with z along the axis of Vzz. These counts move charge from anions to cations, so they compare only between sites with like neighbours, and to about 0.03 electron. A positive imbalance makes Vzz more positive, but uneven p orbitals, which aren't counted, often outweigh it.", "The gradient at Pd is what is left of large parts that cancel. In our repeats of gradients over 0.3 × 10²¹ V/m² that passed our other checks, our DFT code's and VASP's sizes differed by over a quarter at 3 of 36 sites of Pd.", "The gradient at Au is less sure than the known error says. Those of linear gold(I) were 11 to 38% too small, and those of square-planar gold(III) up to 1.9 mm/s off, most of all where the measured one is near zero.", "At Pd, In and Al, a coarser mesh of k-points may change the gradient by up to a quarter, or by 0.04 × 10²¹ V/m² where it is small.", "Where the asymmetry is near 1, Vzz's sign and axis say little."]}, "run_times": {"this_property": ["Our DFT code, r²SCAN single point with electric field gradients (9 atoms, 3,146 k-points): 62 s on 4 vCPUs (Intel Xeon).", "Our DFT code, r²SCAN single point with electric field gradients on a coarser k-mesh as a check (9 atoms, 1,620 k-points): 95 s on 4 vCPUs (Intel Xeon).", "Our DFT code, r²SCAN single point (9 atoms, 784 k-points): 49 s on 4 vCPUs (Intel Xeon).", "Together these used 14 vCPU-minutes."]}}